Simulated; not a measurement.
{"property": "formation energy and charge levels of a defect in a 2D semiconductor or insulator", "host": "monolayer MoSe₂ (2H)", "formula": "MoSe2", "defect": "an interstitial of Mo inside the layer", "symbol": "Mo_i", "series": ["Interstitials in monolayer MoSe₂, with what is put in changing", "Monolayers with Mo as an interstitial, with the host changing"], "method": "Plane-wave PAW DFT in our DFT code, on a free-standing monolayer that repeats only in its plane, with no symmetry and no vibrations. r²SCAN+rVV10 made 99 rough relaxations in a cell of 48 sites at one k-point, from different sites, remade bonds, random moves and net spins, and from the lowest neutral shapes among 120 relaxations in the learned potential PET-MAD and in another. r²SCAN+rVV10 relaxed the lowest few at each charge in the main cell of 108 sites at Γ, and HSE06, which has no dispersion here, relaxed the lowest few of those, and each charge's shape at the next. r²SCAN+rVV10 also tried HSE06's lowest. rev-vdW-DF2 relaxed only r²SCAN+rVV10's lowest, or failing that HSE06's. Each of these three functionals has its own lattice, which is held. Forces were brought under 0.025 eV/Å. The charges from −2 to +2 were tried. The screened hybrid is a single point on HSE06's structure. It is r²SCAN with a share of exact exchange that follows the sheet's calculated screening, from 6% at short range to 100% at long range. Spin–orbit coupling is only in the values that name it, which are single points with any moment along the normal. Each listed charge's lowest state in the main cell was tested by our DFT code's search for lower electronic states. A charged cell is corrected to a lone defect by our own form of the dielectric-slab correction (after Komsa and others, Phys. Rev. X 4, 031044), with r²SCAN+rVV10's static polarisabilities and the far atoms' potentials.", "lab_check_and_known_error": "This kind missed its lab check for levels, sites and ionisation energies, and passed it for the type of doping. The levels were measured by tunnelling in Mo and W dichalcogenides on substrates, while these sheets are free, and are themselves uncertain by 0.1 to 0.35 eV. With spin–orbit shifts added, HSE06's one-electron levels missed 21 measured depths by 0.30 eV on average (14% of the gap, against a mark of 10%), mostly by being shallower, and ordered 87% of clearly different pairs rightly. Its charge transition levels missed 12 by 0.29 eV (15%), the screened hybrid's by 0.27 (14%), and both ordered only 55% rightly. HSE06 had the measured type of doping in 24 of 26 cases, and the site, shape or spin in 10 of 14, some of them measured on thicker crystals, and two hosts' ionisation energies missed by 3% on average. Before doubtful measurements were set aside those were 25 of 29, 10 of 15 and, for three hosts, 6%. No formation energy was checked against a measurement. In r²SCAN+rVV10, and mostly in Mo and W dichalcogenides, a cell about twice as large moved formation energies and levels by 0.02 eV on average (under 1% of the mean energy or gap), though a shallow carrier's can move by 0.2. In that functional VASP repeated 49 formation energies to 0.02 eV on average (0.7% of their mean size), and 99 levels to under 0.01 eV (0.3% of the gap). In 59 cases from across this kind, a search with three times the starts found an HSE06 state that was over 0.1 eV lower (4% of a typical gap) at 10 of 195 charges, by up to 0.85 eV, though at none in a Mo or W dichalcogenide.", "definitions": "A defect counts as named while its guests stay near their sites and no other atom leaves its own by most of a bond. Other defects of the same atoms, such as swaps, weren't searched in full. Charge transition levels are thermodynamic, between the lowest shapes and spins found at each charge, and include the weakly screened energy of charging a sheet in vacuum. Of the band gaps, only the screened hybrid's and G₀W₀'s have that energy too, so a level just beyond another method's edge (a negative depth) can be inside a free sheet's gap. The screened hybrid's depths can be a few tenths of an eV too large, as its gap is mostly wider than G₀W₀'s and lacks spin–orbit coupling. A substrate or a dielectric would narrow the gap, and make donors and acceptors shallower. A carrier spreads over the cell if its mean weight on the outer half of the atoms is over 60% of that on all. A charge that is only such a carrier isn't counted, and a method that doesn't hold a charge has no value for its levels. A defect that is positive at mid-gap acts as a donor, and one that is negative as an acceptor, while a neutral one may still be a deep trap. There two charges are given where a level lies within 0.1 eV, and a neutral defect's spread carrier counts as given up. The screening length is 2π times the in-plane polarisability. One-electron levels are Kohn–Sham eigenvalues above that method's valence band, aligned by the far atoms with no charge correction. They're among the ten bands on either side of the last filled one, less those that spread over the cell. Without spin or spin–orbit coupling each holds two electrons. HSE06's solid reservoirs have r²SCAN+rVV10's cells, which are scaled to its own minimum unless they hold layers, chains or molecules. In a limit that is rich in one of the host's elements, the monolayer sets the other's, and no further compound is considered. A method in which the monolayer is unstable against its elements has no such limits. Heights count from the bent sheet, and nearest atoms are in Å from the defect's middle, with z along the normal. Moments are Hirshfeld's. A small v is a vacancy.", "notes": ["In HSE06 and r²SCAN+rVV10 neutral Mo_i is metastable, since the same atoms are lower as another defect, which is described at the end. No barrier between them was calculated, and no other neutral value is of that form.", "Mo_i(-1) has opposed moments in HSE06, which favours them, so it may be a broken-symmetry stand-in for the true spin state. Its largest moment is 0.6 μB there, and 0.5 in r²SCAN+rVV10.", "Mo_i(-2) has opposed moments in HSE06, which favours them, so it may be a broken-symmetry stand-in for the true spin state. Its largest moment is 0.6 μB there, and 0.5 in r²SCAN+rVV10."], "host_values": {"lattice_constants_Å": {"HSE06": [3.281], "r²SCAN+rVV10": [3.304], "rev-vdW-DF2": [3.304]}, "bonds_in_HSE06_Å": {"Mo–Se": [2.51]}, "band_gap_eV": {"HSE06": 1.98, "screened hybrid": 2.44, "r²SCAN+rVV10": 1.57, "rev-vdW-DF2": 1.49, "r²SCAN+rVV10 with spin–orbit coupling": 1.46, "G₀W₀ from r²SCAN, on HSE06's structure": 2.18}, "valence_band_from_the_vacuum_eV": {"HSE06": -5.72, "screened hybrid": -5.99, "r²SCAN+rVV10": -5.58, "rev-vdW-DF2": -5.53, "r²SCAN+rVV10 with spin–orbit coupling": -5.48}, "static_screening_length_in_r²SCAN+rVV10_Å": 49.5, "carriers_trapped_by_the_perfect_sheet": {"about": "In the same cells and methods, the sheet with no defect was searched for a pair of holes or of electrons that traps itself, from joined atoms and broken bonds, and in HSE06 for a single carrier, from a few distortions. A positive depth means that they are lower trapped than in the band, and a negative one that the state is metastable. No barrier to trapping was calculated, and none of this was checked against a measurement.", "states": [{"carriers": "an electron", "structure_in_HSE06": "No bond is made or broken. The largest moment is 0.53 μB, on Mo.", "transition": "(0/-1)", "below_the_conduction_band_eV": {"HSE06": -0.29, "screened hybrid": -0.07}}]}, "formation_energy_eV_per_formula_unit": {"HSE06": -2.31, "r²SCAN+rVV10": -2.05, "rev-vdW-DF2": -1.85}}, "formation_energy_when_neutral_eV": {"caution": "Some of these results are doubtful; see the notes after them.", "from bcc Mo": {"HSE06": 4.46, "r²SCAN+rVV10": 4.58, "rev-vdW-DF2": 4.59}, "Mo-rich": {"HSE06": 4.46, "r²SCAN+rVV10": 4.58, "rev-vdW-DF2": 4.59}, "Se-rich": {"HSE06": 6.77, "r²SCAN+rVV10": 6.63, "rev-vdW-DF2": 6.43}, "notes_on_the_results": {"caution": ["At the charge 0 the same atoms were 0.9 eV lower as another defect, in HSE06, which isn't counted."]}}, "energy_released_as_the_free_neutral_atom_joins_the_sheet_eV": {"HSE06": 0.8, "r²SCAN+rVV10": 1.4, "rev-vdW-DF2": 2.17}, "charge_with_the_Fermi_level_at_mid_gap": {"HSE06": "0", "screened hybrid": "0", "r²SCAN+rVV10": "0", "rev-vdW-DF2": "0"}, "charges_stable_within_the_gap": {"HSE06": [1, 0, -1], "screened hybrid": [2, 1, 0, -1]}, "charge_transition_levels": [{"transition": "(+2/+1)", "from_the_vacuum_eV": {"HSE06": -5.79, "screened hybrid": -5.69, "r²SCAN+rVV10": -5.74, "rev-vdW-DF2": -5.68, "r²SCAN+rVV10 with spin–orbit coupling": -5.74}, "above_the_valence_band_eV": {"HSE06": -0.07, "screened hybrid": 0.3, "r²SCAN+rVV10": -0.16, "rev-vdW-DF2": -0.15, "r²SCAN+rVV10 with spin–orbit coupling": -0.26}, "below_the_conduction_band_eV": {"HSE06": 2.04, "screened hybrid": 2.14, "r²SCAN+rVV10": 1.73, "rev-vdW-DF2": 1.64, "r²SCAN+rVV10 with spin–orbit coupling": 1.72}}, {"transition": "(+1/0)", "caution": "Some of these results are doubtful; see the notes after them.", "from_the_vacuum_eV": {"HSE06": -5.1, "screened hybrid": -5.1, "r²SCAN+rVV10": -5.14, "rev-vdW-DF2": -5.21, "r²SCAN+rVV10 with spin–orbit coupling": -5.13}, "above_the_valence_band_eV": {"HSE06": 0.62, "screened hybrid": 0.89, "r²SCAN+rVV10": 0.44, "rev-vdW-DF2": 0.32, "r²SCAN+rVV10 with spin–orbit coupling": 0.35}, "below_the_conduction_band_eV": {"HSE06": 1.36, "screened hybrid": 1.55, "r²SCAN+rVV10": 1.13, "rev-vdW-DF2": 1.17, "r²SCAN+rVV10 with spin–orbit coupling": 1.11}, "notes_on_the_results": {"caution": ["At the charge 0 the same atoms were 0.9 eV lower as another defect, in HSE06, which isn't counted."]}}, {"transition": "(0/-1)", "caution": "Some of these results are doubtful; see the notes after them.", "from_the_vacuum_eV": {"HSE06": -4.07, "screened hybrid": -4.02, "r²SCAN+rVV10": -4.07, "rev-vdW-DF2": -4.06, "r²SCAN+rVV10 with spin–orbit coupling": -4.06}, "above_the_valence_band_eV": {"HSE06": 1.65, "screened hybrid": 1.96, "r²SCAN+rVV10": 1.51, "rev-vdW-DF2": 1.47, "r²SCAN+rVV10 with spin–orbit coupling": 1.42}, "below_the_conduction_band_eV": {"HSE06": 0.32, "screened hybrid": 0.47, "r²SCAN+rVV10": 0.06, "rev-vdW-DF2": 0.02, "r²SCAN+rVV10 with spin–orbit coupling": 0.04}, "notes_on_the_results": {"caution": ["At the charge 0 the same atoms were 0.9 eV lower as another defect, in HSE06, which isn't counted."]}}, {"transition": "(-1/-2)", "caution": "Some of these results are doubtful; see the notes after them.", "from_the_vacuum_eV": {"HSE06": -3.43, "screened hybrid": -3.38, "r²SCAN+rVV10": -3.41, "rev-vdW-DF2": -3.34, "r²SCAN+rVV10 with spin–orbit coupling": -3.41}, "above_the_valence_band_eV": {"HSE06": 2.29, "screened hybrid": 2.6, "r²SCAN+rVV10": 2.17, "rev-vdW-DF2": 2.19, "r²SCAN+rVV10 with spin–orbit coupling": 2.07}, "below_the_conduction_band_eV": {"HSE06": -0.32, "screened hybrid": -0.17, "r²SCAN+rVV10": -0.6, "rev-vdW-DF2": -0.7, "r²SCAN+rVV10 with spin–orbit coupling": -0.61}, "notes_on_the_results": {"caution": ["In HSE06 and the screened hybrid the perfect sheet's own level for trapped electrons is deeper than this one or within 0.2 eV of it, so in this step the defect holds them little better, if at all. At the charge -2 the same atoms were 1.2 eV lower as another defect, in r²SCAN+rVV10's rough search, which isn't counted."]}}], "agreement_of_the_methods": "HSE06, r²SCAN+rVV10 and rev-vdW-DF2 agree on the sign of the formation energy from the elements, and span 0.13 eV, or 3% of the largest. HSE06, screened hybrid, r²SCAN+rVV10 and rev-vdW-DF2 agree on its charge at mid-gap. From the vacuum, the 4 functionals' (+2/+1) levels span 0.11 eV, or 6% of HSE06's gap. From the vacuum, the 4 functionals' (+1/0) levels span 0.11 eV, or 6% of HSE06's gap. From the vacuum, the 4 functionals' (0/-1) levels span 0.05 eV, or 3% of HSE06's gap. From the vacuum, the 4 functionals' (-1/-2) levels span 0.09 eV, or 5% of HSE06's gap.", "states": [{"charge": 2, "method": "HSE06", "net_spin_μB": 0, "structure": "One Mo lies in the sheet's middle plane, in a hollow, with 3 Mo at 2.40 Å and 6 Se at 2.53 Å. Of the host's atoms, these have drawn together: Mo–Mo from 3.28 to 2.92 Å (×6).", "Bader_charges_e": ["Mo +0.86"], "one_electron_levels_in_the_gap_eV": {"HSE06": ["1.34: empty, 70% on Mo, 30% on Se", "1.45 (×2): empty, 73% on Mo, 26% on Se", "1.73 (×2): empty, 75% on Mo, 25% on Se"], "r²SCAN+rVV10 with spin–orbit coupling": ["0.86 (×4): empty", "0.94 (×2): empty", "1.24 (×4): empty"]}, "charge_correction_eV": 2.9, "nearest_atoms": ["Mo 0.00 0.00 0.00", "Mo 2.08 -1.20 0.00", "Mo -2.08 -1.20 0.00", "Mo 0.00 2.40 0.00", "Se 0.00 -1.94 -1.63", "Se 0.00 -1.94 1.63", "Se 1.68 0.97 1.63", "Se 1.68 0.97 -1.63", "Se -1.68 0.97 1.63", "Se -1.68 0.97 -1.63", "Mo 0.00 -3.86 0.00", "Mo 3.35 1.93 0.00", "Mo -3.35 1.93 0.00"], "next_states_found": [{"higher_by_eV": {"HSE06": 0.4}, "net_spin_μB": 2, "structure": "One Mo lies in the sheet's middle plane, in a hollow, with 6 Se at 2.48 (×2), 2.58 (×2) and 2.65 (×2) Å and 3 Mo at 2.49, 2.52 and 2.72 Å. One Mo lies in the sheet's middle plane, in a hollow, with 6 Se at 2.48 (×2), 2.58 (×2) and 2.65 (×2) Å and 3 Mo at 2.49, 2.52 and 2.72 Å. A site of Mo is empty, and around it Se–Se is 3.32 (×2), 3.38, 3.60 (×2) and 3.65 (×4) Å, against 3.28 and 3.30 Å in the perfect sheet."}]}, {"charge": 1, "method": "HSE06", "net_spin_μB": 1, "structure": "One Mo lies in the sheet's middle plane, in a hollow, with 6 Se at 2.49 (×2), 2.56 (×2) and 2.65 (×2) Å and 3 Mo at 2.50 (×2) and 2.68 Å. One Mo lies in the sheet's middle plane, in a hollow, with 6 Se at 2.49 (×2), 2.56 (×2) and 2.65 (×2) Å and 3 Mo at 2.50 (×2) and 2.68 Å. A site of Mo is empty, and around it Se–Se is 3.31 (×2), 3.38, 3.59 (×2) and 3.66 (×4) Å, against 3.28 and 3.30 Å in the perfect sheet.", "largest_moments_μB": ["Mo 0.44", "Mo 0.44", "Mo 0.07", "Mo 0.06", "Mo 0.06", "Mo -0.05", "Mo -0.05"], "Bader_charges_e": ["Mo +0.88", "Mo +0.89"], "one_electron_levels_in_the_gap_eV": {"HSE06": ["0.22: up, filled, 68% on Mo, 32% on Se", "1.44: up, empty, 71% on Mo, 29% on Se", "1.65: up, empty, 77% on Mo, 23% on Se", "1.80: up, empty, 67% on Mo, 33% on Se", "1.90: up, empty, 72% on Mo, 28% on Se", "0.23: down, filled, 72% on Mo, 28% on Se", "1.27: down, empty, 71% on Mo, 29% on Se", "1.51: down, empty, 71% on Mo, 29% on Se", "1.70: down, empty, 78% on Mo, 22% on Se", "1.81: down, empty, 67% on Mo, 33% on Se", "1.90: down, empty, 72% on Mo, 28% on Se"], "r²SCAN+rVV10 with spin–orbit coupling": ["0.04: filled", "0.20 (×2): filled", "0.76: empty", "1.04: empty", "1.08: empty", "1.18 (×2): empty", "1.21 (×2): empty", "1.28 (×2): empty"]}, "charge_correction_eV": 0.73, "nearest_atoms": ["Mo -0.89 1.03 0.00", "Mo 0.45 -1.29 0.00", "Se 2.24 -0.78 1.66", "Se 2.24 -0.78 -1.66", "Se 0.44 2.33 1.66", "Se 0.44 2.33 -1.66", "Mo 2.49 -2.73 0.00", "Mo -1.12 3.53 0.00", "Mo -3.19 0.02 0.00", "Mo -1.58 -2.77 0.00", "Se -1.42 -0.82 1.69", "Se -1.42 -0.82 -1.69", "Se -2.73 2.10 1.57", "Se -2.73 2.10 -1.57", "Se 0.45 -3.42 -1.57", "Se 0.45 -3.42 1.57", "Mo 2.13 3.19 0.00", "Mo 3.83 0.25 0.00"], "next_states_found": [{"higher_by_eV": {"HSE06": 0.09}, "net_spin_μB": 1, "structure": "One Mo lies in the sheet's middle plane, in a hollow, with 3 Mo at 2.40 and 2.43 (×2) Å and 6 Se at 2.51 (×4) and 2.56 (×2) Å. Of the host's atoms, these have drawn together: Mo–Mo from 3.28 to 2.88 Å (×2)."}]}, {"charge": 0, "method": "HSE06", "net_spin_μB": 0, "structure": "One Mo lies in the sheet's middle plane, in a hollow, with 6 Se at 2.48 (×2), 2.56 (×2) and 2.65 (×2) Å and 3 Mo at 2.50 (×2) and 2.64 Å. One Mo lies in the sheet's middle plane, in a hollow, with 6 Se at 2.48 (×2), 2.56 (×2) and 2.65 (×2) Å and 3 Mo at 2.50 (×2) and 2.64 Å. A site of Mo is empty, and around it Se–Se is 3.27 (×2), 3.37, 3.45 (×2) and 3.66 (×4) Å, against 3.28 and 3.30 Å in the perfect sheet.", "Bader_charges_e": ["Mo +0.89", "Mo +0.89"], "one_electron_levels_in_the_gap_eV": {"HSE06": ["0.25: filled, 72% on Mo, 28% on Se", "0.57: filled, 70% on Mo, 30% on Se", "1.58: empty, 70% on Mo, 30% on Se", "1.69: empty, 78% on Mo, 22% on Se", "1.87: empty, 67% on Mo, 34% on Se"], "r²SCAN+rVV10 with spin–orbit coupling": ["0.25 (×2): filled", "0.55 (×2): filled", "1.15 (×2): empty", "1.23 (×2): empty", "1.28 (×2): empty", "1.41 (×2): empty"]}, "nearest_atoms": ["Mo -0.89 1.01 0.00", "Mo 0.43 -1.28 0.00", "Se 0.49 2.27 1.63", "Se 2.21 -0.71 1.64", "Se 2.21 -0.71 -1.64", "Se 0.49 2.27 -1.64", "Mo 2.49 -2.70 0.00", "Mo -1.09 3.51 0.00", "Mo -1.57 -2.79 0.00", "Mo -3.20 0.03 0.00", "Se -1.45 -0.84 1.69", "Se -1.45 -0.84 -1.69", "Se -2.72 2.11 1.57", "Se 0.47 -3.41 1.57", "Se 0.47 -3.41 -1.57", "Se -2.72 2.11 -1.57", "Mo 3.84 0.32 0.00", "Mo 2.20 3.17 0.00"], "next_states_found": [{"higher_by_eV": {"HSE06": 0.31}, "net_spin_μB": 0, "structure": "One Mo lies 1.15 Å from the sheet's middle plane, in line with a site of Mo along the normal, with 7 Mo at 2.14 and 3.52 (×6) Å and 3 Se at 2.40 Å. Of the host's atoms, these have drawn apart: Mo–Se from 2.51 to 3.70 Å (×3)."}, {"higher_by_eV": {"HSE06": 0.47}, "net_spin_μB": 2, "structure": "One Mo lies in the sheet's middle plane, in a hollow, with 3 Mo at 2.44 Å and 6 Se at 2.51 Å. Of the host's atoms, these have drawn together: Mo–Mo from 3.28 to 2.92 Å (×6)."}]}, {"charge": -1, "method": "HSE06", "net_spin_μB": 1, "structure": "One Mo lies in the sheet's middle plane, in a hollow, with 6 Se at 2.49 (×2), 2.56 (×2) and 2.62 (×2) Å and 3 Mo at 2.53 (×2) and 2.64 Å. One Mo lies in the sheet's middle plane, in a hollow, with 6 Se at 2.49 (×2), 2.56 (×2) and 2.65 (×2) Å and 3 Mo at 2.51 (×2) and 2.64 Å. A site of Mo is empty, and around it Se–Se is 3.23, 3.27, 3.35, 3.47 (×2), 3.67 (×2) and 3.70 (×2) Å, against 3.28 and 3.30 Å in the perfect sheet.", "largest_moments_μB": ["Mo 0.62", "Mo 0.36", "Mo -0.33", "Mo 0.16", "Mo 0.05"], "Bader_charges_e": ["Mo +0.88", "Mo +0.88"], "one_electron_levels_in_the_gap_eV": {"HSE06": ["0.30: up, filled, 72% on Mo, 28% on Se", "0.58: up, filled, 70% on Mo, 30% on Se", "1.02: up, filled, 75% on Mo, 25% on Se", "1.64: up, empty, 74% on Mo, 26% on Se", "1.95: up, empty, 67% on Mo, 33% on Se", "0.33: down, filled, 73% on Mo, 27% on Se", "0.59: down, filled, 69% on Mo, 31% on Se", "1.64: down, empty, 72% on Mo, 28% on Se", "1.96 (×2): down, empty, 70% on Mo, 30% on Se"], "r²SCAN+rVV10 with spin–orbit coupling": ["0.32 (×2): filled", "0.60 (×2): filled", "1.03: filled", "1.21 (×2): empty", "1.37 (×2): empty", "1.45: empty"]}, "charge_correction_eV": 0.69, "nearest_atoms": ["Mo -0.89 1.01 0.00", "Mo 0.43 -1.28 0.00", "Se 2.21 -0.71 1.63", "Se 2.21 -0.71 -1.63", "Se 0.49 2.30 1.62", "Se 0.49 2.30 -1.62", "Mo 2.49 -2.70 0.00", "Mo -1.57 -2.80 0.00", "Mo -3.22 0.02 0.00", "Mo -1.10 3.53 0.00", "Se -1.46 -0.84 1.67", "Se -1.46 -0.84 -1.68", "Se -2.68 2.10 1.57", "Se -2.68 2.10 -1.57", "Se 0.47 -3.41 -1.57", "Se 0.47 -3.41 1.57", "Mo 3.85 0.30 0.00", "Mo 2.20 3.21 0.00"], "next_states_found": [{"higher_by_eV": {"HSE06": 0.52}, "net_spin_μB": 1, "structure": "One Mo lies 1.44 Å from the sheet's middle plane, in a hollow, with 3 Mo at 2.21 and 2.90 (×2) Å and 4 Se at 2.40 (×2), 2.65 and 2.77 Å. Of the host's atoms, these have drawn apart: Mo–Se from 2.51 to 3.64 Å (×2). The sheet bends by 0.2 Å across the cell."}, {"higher_by_eV": {"HSE06": 0.56}, "net_spin_μB": 1, "structure": "One Mo lies 1.09 Å along the normal and 0.10 Å sideways from a site of Mo, with 7 Mo at 2.18, 3.44, 3.46, 3.52, 3.57, 3.60 and 3.63 Å and 3 Se at 2.39 Å. From it, that site's other neighbours are 3 Se at 3.70 and 3.74 (×2) Å. One Mo lies 1.09 Å along the normal and 0.11 Å sideways from a site of Mo, with 7 Mo at 2.18, 3.43, 3.45, 3.52, 3.57, 3.61 and 3.63 Å and 3 Se at 2.40 (×2) and 2.41 Å."}]}, {"charge": -2, "method": "HSE06", "net_spin_μB": 0, "structure": "One Mo lies in the sheet's middle plane, in a hollow, with 6 Se at 2.49 (×2), 2.56 (×2) and 2.62 (×2) Å and 3 Mo at 2.53 (×2) and 2.64 Å. One Mo lies in the sheet's middle plane, in a hollow, with 6 Se at 2.49 (×2), 2.56 (×2) and 2.62 (×2) Å and 3 Mo at 2.53 (×2) and 2.64 Å. A site of Mo is empty, and around it Se–Se is 3.23 (×2), 3.33, 3.48 (×2) and 3.71 (×4) Å, against 3.28 and 3.30 Å in the perfect sheet.", "largest_moments_μB": ["Mo -0.63", "Mo 0.63", "Mo 0.40", "Mo -0.40", "Mo -0.14", "Mo 0.14", "Mo 0.06"], "Bader_charges_e": ["Mo +0.88", "Mo +0.88"], "one_electron_levels_in_the_gap_eV": {"HSE06": ["0.38: up, filled, 73% on Mo, 27% on Se", "0.61: up, filled, 69% on Mo, 31% on Se", "1.02: up, filled, 75% on Mo, 25% on Se", "1.94: up, empty, 71% on Mo, 29% on Se", "0.38: down, filled, 73% on Mo, 27% on Se", "0.61: down, filled, 69% on Mo, 31% on Se", "1.02: down, filled, 75% on Mo, 25% on Se", "1.94: down, empty, 71% on Mo, 29% on Se"], "r²SCAN+rVV10 with spin–orbit coupling": ["0.38 (×2): filled", "0.63 (×2): filled", "1.04 (×2): filled", "1.44 (×2): empty"]}, "charge_correction_eV": 2.8, "nearest_atoms": ["Mo -0.89 1.01 0.00", "Mo 0.43 -1.28 0.00", "Se 2.23 -0.72 1.62", "Se 2.23 -0.72 -1.62", "Se 0.50 2.30 1.62", "Se 0.50 2.30 -1.61", "Mo 2.51 -2.72 0.00", "Mo -1.59 -2.81 0.00", "Mo -3.23 0.03 0.00", "Mo -1.10 3.53 0.00", "Se -1.47 -0.85 1.67", "Se -1.47 -0.85 -1.66", "Se -2.68 2.10 1.57", "Se -2.68 2.10 -1.57", "Se 0.48 -3.38 1.57", "Se 0.48 -3.38 -1.57", "Mo 3.88 0.29 0.00", "Mo 2.20 3.22 0.00"], "next_states_found": [{"higher_by_eV": {"HSE06": 0.29}, "net_spin_μB": 0, "structure": "One Mo lies 1.18 Å from the sheet's middle plane, in a hollow, with 3 Mo at 2.16 and 2.81 (×2) Å and 6 Se at 2.41 (×2), 2.70, 2.96 and 3.25 (×2) Å. Of the host's atoms, these have drawn apart: Mo–Se from 2.51 to 3.67 Å (×2). The sheet bends by 0.2 Å across the cell."}]}], "lowest_neutral_shapes_of_the_search": [{"method": "r²SCAN+rVV10, roughly, in the small cell", "above_the_lowest_eV": 0.0, "net_spin_μB": 0, "structure": "One Mo lies 1.17 Å from the sheet's middle plane, in line with a site of Mo along the normal, with 7 Mo at 2.16, 3.51 (×3) and 3.52 (×3) Å and 3 Se at 2.40 Å. Of the host's atoms, these have drawn apart: Mo–Se from 2.53 to 3.73 Å (×3)."}, {"method": "r²SCAN+rVV10, roughly, in the small cell", "above_the_lowest_eV": 0.09, "net_spin_μB": 0, "structure": "One Mo lies in the sheet's middle plane, in a hollow, with 6 Se at 2.49 (×2), 2.58 (×2) and 2.69 (×2) Å and 3 Mo at 2.50 (×2) and 2.62 Å. One Mo lies in the sheet's middle plane, in a hollow, with 6 Se at 2.49 (×2), 2.58 (×2) and 2.69 (×2) Å and 3 Mo at 2.50 (×2) and 2.62 Å. A site of Mo is empty, and around it Se–Se is 3.33 (×2), 3.38 (×2), 3.42 and 3.64 (×4) Å, against 3.30 Å in the perfect sheet."}, {"method": "r²SCAN+rVV10, roughly, in the small cell", "above_the_lowest_eV": 0.43, "net_spin_μB": 2, "structure": "One Mo lies in the sheet's middle plane, in a hollow, with 3 Mo at 2.42 (×2) and 2.44 Å and 6 Se at 2.52 (×4) and 2.57 (×2) Å. Of the host's atoms, these have drawn together: Mo–Mo from 3.30 to 2.83 Å, Mo–Mo from 3.30 to 2.89 Å (×2), Mo–Mo from 3.30 to 2.90 Å (×2) and Mo–Mo from 3.30 to 2.94 Å."}, {"method": "r²SCAN+rVV10, roughly, in the small cell", "above_the_lowest_eV": 0.45, "net_spin_μB": 0, "structure": "One Mo lies 0.19 Å from the sheet's middle plane, in a hollow, with 4 Mo at 2.30, 2.45, 2.48 and 3.67 Å and 6 Se at 2.50 (×2), 2.52, 2.64, 2.68 and 2.77 Å. Of the host's atoms, these have drawn together: Mo–Mo from 3.30 to 2.79 Å, Mo–Mo from 3.30 to 2.93 Å and Mo–Mo from 3.30 to 2.95 Å. Of the host's atoms, these have drawn apart: Mo–Se from 2.53 to 3.56 Å."}], "the_same_neutral_atoms_as_another_defect": {"lower_by_eV": {"HSE06": 0.91, "r²SCAN+rVV10": 1.06}, "method": "HSE06", "net_spin_μB": 0, "structure": "One Se lies 2.11 Å outwards and 0.40 Å sideways from a site of Se, with 1 Mo at 2.25 Å. From it, that site's other neighbours are 3 Mo at 3.95 and 4.44 (×2) Å. One Mo lies 0.17 Å outwards and 0.75 Å sideways from a site of Se, with 3 Se at 2.25 and 2.59 (×2) Å and 4 Mo at 2.58 (×2), 3.05 and 3.51 Å."}, "run_times": ["r²SCAN+rVV10 single point in our DFT code (48 atoms): 16 s on 4 vCPUs (AMD EPYC).", "r²SCAN+rVV10 rough relaxations of the search, up to eight in turn, in our DFT code, 18 runs (49 atoms): 31 to 1,086 s each on 4 vCPUs (AMD EPYC).", "relaxations with a learned potential, and not DFT (49 atoms): 10 s on one shared H100.", "relaxations with the learned potential PET-MAD, and not DFT (49 atoms): 129 s on 16 vCPUs (AMD EPYC).", "r²SCAN+rVV10 single point in our DFT code, 7 runs (108 to 109 atoms): 32 to 192 s each on 16 vCPUs (AMD EPYC, Intel Xeon).", "r²SCAN+rVV10 relaxation in our DFT code, 18 runs (109 atoms): 47 to 365 s each on 16 vCPUs (AMD EPYC, Intel Xeon).", "HSE06 single point in our DFT code (108 atoms): 18 s on one H200.", "HSE06 relaxation in our DFT code, 7 runs (109 atoms): 12 to 29 s each on one H200.", "HSE06 relaxation in our DFT code, 8 runs (109 atoms): 121 to 561 s each on 16 vCPUs (AMD EPYC).", "r²SCAN+rVV10 search for a lower electronic state in our DFT code, 9 runs (109 atoms): 212 to 625 s each on 16 vCPUs (AMD EPYC, Intel Xeon).", "HSE06 search for a lower electronic state in our DFT code (109 atoms): 2,125 s on 16 vCPUs (AMD EPYC).", "HSE06 search for a lower electronic state in our DFT code, 2 runs (109 atoms): 50 to 58 s each on one H100.", "screened hybrid single point in our DFT code (108 atoms): 23 s on one H200.", "screened hybrid single point with a search for a lower electronic state in our DFT code, 4 runs (109 atoms): 39 to 132 s each on one H200.", "rev-vdW-DF2 single point in our DFT code (108 atoms): 30 s on 16 vCPUs (AMD EPYC).", "rev-vdW-DF2 relaxation with a search for a lower electronic state in our DFT code, 5 runs (109 atoms): 41 to 205 s each on 16 vCPUs (AMD EPYC, Intel Xeon).", "r²SCAN+rVV10 spin–orbit single point in our DFT code (108 atoms): 14 s on one H200.", "r²SCAN+rVV10 spin–orbit single point with a search for a lower electronic state in our DFT code, 4 runs (109 atoms): 19 to 46 s each on one H200.", "HSE06 search for a lower electronic state in our DFT code, 2 runs (109 atoms): 805 to 9,627 s each on 32 vCPUs (AMD EPYC, Intel Xeon).", "HSE06 search for a lower electronic state in our DFT code, 3 runs (109 atoms): 53 to 90 s each on one H200.", "screened hybrid single point with a search for a lower electronic state in our DFT code (109 atoms): 6,661 s on 32 vCPUs (Intel Xeon).", "r²SCAN+rVV10 spin–orbit single point with a search for a lower electronic state in our DFT code (109 atoms): 1,924 s on 32 vCPUs (AMD EPYC)."]}